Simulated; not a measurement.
{"formula": "BaMnTeO6", "space_group": "P312", "property": "altermagnetism and spin splitting", "method": {"name": "r²SCAN+U (U = 1.7 eV on Mn)", "program": "dft", "known_error": "Its classing of a given order agreed with a second analysis for all 137 antiferromagnets in our tests, so it is as sure as the calculated order and structure."}, "notes": ["These values belong to the calculated collinear order, which may well not be the real one, and another order would have others.", "The values leave out spin–orbit coupling.", "The remaining notes are on the crystal's structure and ground state.", "In our tests on oxides, the gap in r²SCAN with a U missed measured ones by 0.5 eV on average, and was about as often too wide as too narrow.", "r²SCAN+U can choose the wrong magnetic order, or give one to a crystal that really has none."], "values": {"is_altermagnet": false, "largest_spin_moment_within_a_sphere_μB": 2.63}, "structure": {"cell": {"a": 5.115, "c": 5.824}, "sites": [["Ba", "1a", 0, 0, 0], ["Mn", "1d", "1/3", "2/3", 0.5], ["Te", "1f", "2/3", "1/3", 0.5], ["O", "6l", 0.0028, 0.386, 0.6854]], "relaxed_in": "r²SCAN+U (U = 1.7 eV on Mn)", "starting_structure": "a calculated one from the Alexandria database"}, "ground_state": {"method": "r²SCAN+U", "program": "dft", "energy_above_hull_meV_per_atom": 0, "magnetic_order": "antiferromagnetic"}, "notes_on_the_results": {"notes": ["In the calculated order, spins are opposed in 2/3 of the Mn–Mn pairs at 5.12 Å and in none at 5.82 Å. The real crystal's pattern can be another.", "It isn't an altermagnet, since a translation takes one spin's atoms to the other's, which makes the two spins' bands the same at every k-point. None of the orders that were searched is one."]}}